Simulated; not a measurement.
{"reaction": "Fe(dmap)2 → Fe(dmap) + dmap", "what": "Loss of dmap from bis(1-dimethylamino-2-propoxo)iron as a radical, in the gas", "ligands": {"dmap": "1-dimethylamino-2-propoxo"}, "about": "Each species is calculated as one uncharged molecule in vacuum, in its lowest form found, whatever its form in a real solid, liquid or vapour. Molecules are chosen to fill series, and some have never been made.", "series": ["Loss of dmap from M(dmap)2 as a radical, in the gas", "Loss of X from FeX2 as a radical, in the gas"], "method": {"program": "The DFT code, in Gaussian basis sets, with all electrons and scalar relativity (X2C).", "structures": "Shapes, conformers and spins were searched with the learned potential OrbMol-v2. The lowest few of each spin were then relaxed in PBE0-D3(BJ), which also gave the harmonic vibrations. That used x2c-TZVPPall on C and H, and the energies' basis on other atoms.", "energies": "Single points on those structures, each with a search for lower electronic states, in x2c-TZVPPall (quadruple zeta from K on) with added diffuse functions, and with no counterpoise correction. Open shells are unrestricted, and so is a singlet where that lowers it. Each species has the spin that is lowest in ωB97M-V, which is the main method. ωB97M(2) is a double hybrid. Its second-order term can fail badly for a partly filled d shell, above all in the first row.", "thermal_terms": "An ideal gas at 1 bar, of rigid rotors with PBE0-D3(BJ)'s unscaled harmonic vibrations. The entropy of modes under about 100 cm⁻¹ is damped by Grimme's formula. Only one conformer counts, so entropies and free energies of floppy molecules are rough. All the methods share these terms, and the spin–orbit shift.", "charges_and_bond_orders": "Intrinsic charges and spin populations come from the DFT code's own form of intrinsic atomic orbitals, and bond orders are Wiberg–Mayer indices in similar orbitals.", "spin_orbit_coupling": "Only degenerate radicals' first-order lowering is counted, from their PBE0 orbitals, or for a free atom from the DFT code's built-in PBE atom."}, "check_against_measurements": "This reaction counts as unchecked, as the check had too few cases like it. On 30 measured transition metals' bond enthalpies (nearly all to F, Cl or methyl, and none of them to Zr or Hf), ωB97M-V is off by a mean of 18 kJ/mol (4.8%), and passes the marks that were set beforehand.", "check_of_the_search": "Of 139 random reactions that were searched again, with 2.5 times the effort and other random starts, 0 of 263 species and 2 of 32 saddles came out over 4 kJ/mol lower. The largest fall in a barrier was 41 kJ/mol (13%). The reaction enthalpies moved by a mean of 0.1 kJ/mol (0.04%). That leaves out 1 whose repeat hadn't ended.", "doubts": ["Some of these results are doubtful; see the notes after them."], "products_less_reactants": {"enthalpy_at_298_K_kJ_per_mol": {"ωB97M-V": 474.1, "PBE0-D3(BJ)": 434.1, "r²SCAN-D4": 426.4, "ωB97M(2)": 467.5}, "agreement": "The 4 values agree on its sign. They span 48 kJ/mol, or 10% of ωB97M-V's.", "its_parts_kJ_per_mol": {"ωB97M-V electronic energy": 483.9, "spin–orbit shift": 0.0, "PBE0-D3(BJ) zero-point energy": -10.3, "heating to 298 K": 0.5}, "PBE0-D3(BJ)_entropy_at_298_K_J_per_mol_K": 216, "ωB97M-V_Gibbs_energy_at_1_bar_kJ_per_mol": {"298 K": 410, "500 K": 363, "700 K": 318}, "D3(BJ)_dispersion's_part_of_PBE0's_value_kJ_per_mol": 25.3}, "the_broken_bond_in_PBE0-D3(BJ)": {"ligand": "dmap", "binds": "by 2 of its 2 possible donor atoms", "distances_Å": {"Fe–O": 1.872, "Fe–N": 2.219}, "sum_of_those_bonds'_orders": 0.68, "ligand's_intrinsic_charge_e": -0.62, "ligand's_Bader_charge_e": -0.66, "electronic_energy_to_part_the_unrelaxed_fragments_kJ_per_mol": 480, "their_relaxation_afterwards_kJ_per_mol": {"the rest": -2, "the ligand": -35}}, "ceilings_on_the_rate": {"method": "A rough ceiling, as no path was searched: the equilibrium constant, times the rate at which the two products would rejoin if every collision of hard spheres 5 Å across did so, and at most kT/h. A barrier to rejoining, a change of spin or the need to line up makes the real rate lower, perhaps by powers of ten. It's the forward rate alone, in the high-pressure limit, so a small molecule at a reactor's pressure can be far slower, and a surface far faster. The rates aren't checked against measurements, and an error of 10 kJ/mol changes one 8-fold at 300 °C. The methods share their entropies, whose error can be tenfold too, and isn't in the spread.", "200 °C": {"log10_of_the_rate_per_s": {"ωB97M-V": -31.1, "PBE0-D3(BJ)": -26.7, "r²SCAN-D4": -25.8, "ωB97M(2)": -30.4}, "spread_across_methods_in_powers_of_ten": 5.3, "in_ωB97M-V": {"set_by": "the products' parting", "ΔH_kJ_per_mol": 473, "log10_of_the_prefactor_of_exp(−ΔH/RT)_per_s": 21.0}}, "300 °C": {"log10_of_the_rate_per_s": {"ωB97M-V": -22.0, "PBE0-D3(BJ)": -18.3, "r²SCAN-D4": -17.6, "ωB97M(2)": -21.4}, "spread_across_methods_in_powers_of_ten": 4.4, "in_ωB97M-V": {"set_by": "the products' parting", "ΔH_kJ_per_mol": 471, "log10_of_the_prefactor_of_exp(−ΔH/RT)_per_s": 21.0}}, "400 °C": {"log10_of_the_rate_per_s": {"ωB97M-V": -15.5, "PBE0-D3(BJ)": -12.4, "r²SCAN-D4": -11.8, "ωB97M(2)": -15.0}, "spread_across_methods_in_powers_of_ten": 3.7, "in_ωB97M-V": {"set_by": "the products' parting", "ΔH_kJ_per_mol": 470, "log10_of_the_prefactor_of_exp(−ΔH/RT)_per_s": 21.0}}}, "species": [{"species": "Fe(dmap)2", "name": "bis(1-dimethylamino-2-propoxo)iron", "formula": "C10H24FeN2O2", "spin": "quintet", "⟨S²⟩_in_ωB97M-V": 6.015, "spins_tried": ["singlet", "triplet", "quintet"], "electronic_energies_of_other_low_spins_over_this_one_kJ_per_mol": {"triplet": {"ωB97M-V": 13.4, "PBE0-D3(BJ)": 34.5, "r²SCAN-D4": 5.3, "ωB97M(2)": -18.0}, "broken-symmetry singlet (a mixture of spins, with ⟨S²⟩ = 0.89 in ωB97M-V)": {"ωB97M-V": 65.4, "PBE0-D3(BJ)": 82.6, "r²SCAN-D4": 42.5, "ωB97M(2)": 26.9}}, "starts_relaxed": {"by the learned potential": 74, "by DFT, until clearly higher": 5}, "in_PBE0-D3(BJ)": {"bonds_to_the_centre": [{"ligand": "dmap", "count": 2, "binds": "by 2 of its 2 possible donor atoms", "distances_Å": {"Fe–O": 1.872, "Fe–N": 2.219}, "sum_of_those_bonds'_orders": 0.68, "ligand's_intrinsic_charge_e": -0.62}], "angles_degrees": {"N–Fe–N": [122], "N–Fe–O": [83, 104], "O–Fe–O": [166]}, "centre's_charge_e": {"intrinsic": 1.24, "Bader": 1.32}, "centre's_intrinsic_spin_population": 3.68, "dipole_moment_D": 2.97, "highest_filled_level_eV": -5.03, "orbital_gap_eV": 4.71, "zero_point_energy_kJ_per_mol": 904.0, "entropy_at_298_K_J_per_mol_K": 589, "strongest_harmonic_infrared_bands_[cm⁻¹,km/mol]": [[636, 189], [967, 122], [1176, 213], [2906, 172], [2995, 306]], "atoms_Å": "Fe 0.000 0.000 0.000; O -1.399 1.187 0.372; C -2.686 0.777 0.078; C -3.563 1.953 -0.312; C -2.668 -0.253 -1.056; N -1.627 -1.259 -0.832; C -1.283 -1.975 -2.048; C -1.996 -2.203 0.216; H -3.150 0.303 0.964; H -3.590 2.678 0.502; H -3.150 2.450 -1.194; H -4.588 1.641 -0.533; H -3.652 -0.728 -1.192; H -2.414 0.271 -1.982; H -0.999 -1.264 -2.825; H -0.434 -2.630 -1.851; H -2.124 -2.579 -2.418; H -2.225 -1.667 1.137; H -1.158 -2.874 0.405; H -2.874 -2.797 -0.071; O 1.458 -1.171 0.086; C 2.625 -0.793 -0.551; C 3.386 -2.000 -1.069; C 2.311 0.156 -1.712; N 1.352 1.184 -1.302; C 0.705 1.818 -2.438; C 1.966 2.195 -0.449; H 3.294 -0.263 0.153; H 2.768 -2.554 -1.780; H 4.318 -1.713 -1.563; H 3.625 -2.667 -0.239; H 3.224 0.611 -2.125; H 1.836 -0.429 -2.505; H 1.419 2.387 -3.050; H -0.073 2.492 -2.077; H 0.240 1.057 -3.065; H 2.426 1.723 0.418; H 1.197 2.886 -0.101; H 2.738 2.761 -0.990"}}, {"species": "Fe(dmap)", "name": "(1-dimethylamino-2-propoxo)iron", "formula": "C5H12FeNO", "spin": "sextet", "⟨S²⟩_in_ωB97M-V": 8.757, "spins_tried": ["doublet", "quartet", "sextet"], "electronic_energies_of_other_low_spins_over_this_one_kJ_per_mol": {"broken-symmetry quartet (a mixture of spins, with ⟨S²⟩ = 4.49 in ωB97M-V)": {"ωB97M-V": 14.1, "PBE0-D3(BJ)": 38.9, "r²SCAN-D4": 34.7, "ωB97M(2)": 33.7}}, "starts_relaxed": {"by the learned potential": 58, "by DFT, until clearly higher": 3}, "in_PBE0-D3(BJ)": {"bonds_to_the_centre": [{"ligand": "dmap", "count": 1, "binds": "by 2 of its 2 possible donor atoms", "distances_Å": {"Fe–O": 1.849, "Fe–N": 2.254}, "sum_of_those_bonds'_orders": 0.73, "ligand's_intrinsic_charge_e": -0.67}], "angles_degrees": {"N–Fe–O": [82]}, "centre's_charge_e": {"intrinsic": 0.67, "Bader": 0.63}, "centre's_intrinsic_spin_population": 4.64, "dipole_moment_D": 4.34, "highest_filled_level_eV": -4.37, "orbital_gap_eV": 2.93, "zero_point_energy_kJ_per_mol": 452.1, "entropy_at_298_K_J_per_mol_K": 422, "strongest_harmonic_infrared_bands_[cm⁻¹,km/mol]": [[622, 87], [1127, 52], [1174, 93], [2934, 54], [3004, 133]], "atoms_Å": "Fe 0.000 0.000 0.000; O -0.650 1.722 0.183; C 0.205 2.759 0.531; C -0.481 3.752 1.451; C 1.452 2.189 1.203; N 1.953 1.022 0.469; C 2.581 1.411 -0.789; C 2.886 0.251 1.277; H 0.515 3.308 -0.376; H -0.807 3.251 2.365; H 0.183 4.578 1.718; H -1.362 4.161 0.958; H 2.240 2.948 1.314; H 1.171 1.844 2.203; H 1.870 1.955 -1.410; H 2.899 0.518 -1.328; H 3.457 2.050 -0.616; H 3.197 -0.639 0.728; H 3.780 0.838 1.531; H 2.400 -0.065 2.199"}}, {"species": "dmap", "name": "1-dimethylamino-2-propoxyl radical", "formula": "C5H12NO", "smiles": "C[C@H]([O])CN(C)C", "spin": "doublet", "⟨S²⟩_in_ωB97M-V": 0.758}], "notes_on_the_results": {"doubts": ["Without the double hybrid the functionals' values of the reaction energy still span 48 kJ/mol, and no CCSD(T) decides between them.", "The methods disagree on the spin of Fe(dmap)2: the triplet is lower in ωB97M(2). Every value is for the quintet."]}, "run_times": ["search over shapes, conformers and spins, with the learned potential OrbMol-v2, 3 runs (19 to 39 atoms): 47 to 831 s each on 4 vCPUs (AMD EPYC, Intel Xeon).", "PBE0-D3(BJ) relaxations and vibrations, in the DFT code (39 atoms): 8,195 s on 16 vCPUs (Intel Xeon).", "single points in four functionals, with PBE0's charges and bond orders, in the DFT code, 3 runs (39 atoms): 997 to 1,581 s each on 16 vCPUs (AMD EPYC, Intel Xeon).", "PBE0-D3(BJ) relaxations and vibrations, in the DFT code, 2 runs (19 to 20 atoms): 68 to 1,308 s each on 8 vCPUs (AMD EPYC).", "single points in four functionals, with PBE0's charges and bond orders, in the DFT code, 3 runs (19 to 20 atoms): 81 to 876 s each on 8 vCPUs (AMD EPYC).", "PBE0-D3(BJ) single points of the two unrelaxed fragments, in the DFT code (20 atoms): 30 s on 16 vCPUs (AMD EPYC)."]}